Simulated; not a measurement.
{"formula": "C10H10Cl4I2N2O2U", "space_group": "C2/m", "property": "orbital make-up of the electronic states", "method": {"name": "r²SCAN+rVV10, with Löwdin's projections of the states", "program": "our DFT code", "known_error": "In our tests on 61 crystals, our DFT code and VASP agreed within 0.05 eV on a centre and 1 point on a share nine times in ten, but another choice of orbitals often changes a share by 10 to 60% of itself, and typically moves a centre by 0.1 eV, or by 0.3 for an early metal's d and 0.7 for a metal's p."}, "notes": ["Our DFT code projects the states on free atoms' orbitals, made orthogonal by Löwdin's method, and our own script averages over energy, so counts and shares are approximate.", "A shell's centre is the mean energy of the middle 80% of its filled states, over all its element's atoms, and its marks are the means around their 10% and 90% points. Its count includes its share of the bonds, so a formally empty shell has one too.", "Energies are from the valence-band top, and states are counted down to −12 eV. A shell may have gaps between its marks, so its centre is a mean and needn't be a level. Weight in a distant band can pull a mark far out, and the centre too.", "In reality the 5f states of U are much changed by spin–orbit coupling and by correlation, which are left out, so their figures are only a rough guide.", "The shares of the highest filled and the lowest empty state are means over any states that are degenerate with them. Those within 0.3 eV can differ, since a flatter band nearby can outweigh that state.", "The rest of the states lies in shells that aren't named, such as most elements' outer s, or in no orbital, as between the atoms. Most metals' empty p shells aren't projected on, so their neighbours' counts and shares take in part of that weight.", "The d shell of U is wide enough to take in part of the neighbours' states, so its weight in the filled states can be too high.", "These states are calculated without spin–orbit coupling, which would split I 5p.", "The remaining notes are on the crystal's structure and ground state.", "In a crystal of molecules, the gap in r²SCAN+rVV10 was typically 35 to 45% narrower than by G₀W₀ in our tests.", "With spin–orbit coupling a gap in r²SCAN+rVV10 is usually too narrow, so it needn't be nearer the real one than the gap without."], "caution": "Some of these results are doubtful; see the notes after them.", "values": {"filled_shells": {"N 2p": {"electrons_per_atom": 3.4, "centre_eV": -6.88, "lower_mark_eV": -11.1, "upper_mark_eV": -2.7}, "H 1s": {"electrons_per_atom": 0.6, "centre_eV": -6.32, "lower_mark_eV": -10.2, "upper_mark_eV": -3.7}, "U 6d": {"electrons_per_atom": 1.8, "centre_eV": -2.9, "lower_mark_eV": -3.6, "upper_mark_eV": -1.8}, "U 5f": {"electrons_per_atom": 2.7, "centre_eV": -1.79, "lower_mark_eV": -2.7, "upper_mark_eV": -0.5}, "C 2p": {"electrons_per_atom": 2.7, "centre_eV": -5.03, "lower_mark_eV": -9.6, "upper_mark_eV": -1.5}, "O 2p": {"electrons_per_atom": 4.4, "centre_eV": -2.68, "lower_mark_eV": -4.0, "upper_mark_eV": -1.2}, "I 5p": {"electrons_per_atom": 4.8, "centre_eV": -0.99, "lower_mark_eV": -3.8, "upper_mark_eV": -0.2}, "Cl 3p": {"electrons_per_atom": 5.5, "centre_eV": -1.32, "lower_mark_eV": -2.6, "upper_mark_eV": -0.6}}, "shares_within_0.3_eV_of_the_valence_band_top_percent": {"I 5p": 74, "Cl 3p": 10, "C 2p": 9, "N 2p": 3, "O 2p": 2, "U 5f": 2, "the rest": 1}, "shares_within_0.3_eV_of_the_conduction_band_bottom_percent": {"U 5f": 93, "Cl 3p": 6, "the rest": 1}, "shares_of_the_highest_filled_state_percent": {"I 5p": 62, "Cl 3p": 14, "C 2p": 10, "U 5f": 5, "N 2p": 4, "O 2p": 3, "the rest": 2}, "shares_of_the_lowest_empty_state_percent": {"U 5f": 100}}, "structure": {"cell": {"a": 15.883, "b": 8.566, "c": 6.993, "beta": 103.44}, "sites": [["N", "4i", 0.4153, 0, 0.3087], ["H", "4i", 0.445, 0, 0.1932], ["H", "8j", 0.0849, 0.2585, 0.6882], ["H", "8j", 0.1597, 0.2475, 0.4089], ["U", "2a", 0, 0, 0], ["C", "4i", 0.3328, 0, 0.6077], ["C", "8j", 0.1037, 0.3622, 0.6197], ["C", "8j", 0.145, 0.3588, 0.4673], ["O", "4i", 0.0313, 0, 0.7714], ["I", "4i", 0.2634, 0, 0.8262], ["Cl", "4g", 0, 0.3099, 0], ["Cl", "4i", 0.1668, 0, 0.1893]], "relaxed_in": "r²SCAN+rVV10", "starting_structure": "a measured one from the Crystallography Open Database"}, "ground_state": {"method": "r²SCAN+rVV10", "program": "our DFT code", "energy_above_hull_meV_per_atom": 202, "magnetic_order": "none"}, "notes_on_the_results": {"notes": ["What a shell has below the lowest energy that is counted, as in the 2s bands of N, O and F, is left out, so its count can be short. That limit may run through a band here, so the marks and centres of N 2p and H 1s may depend on it."]}, "run_times": {"this_property": ["Our DFT code, r²SCAN+rVV10 single point with density of states (31 atoms, 4×4×4 k-mesh, 8×8×8 k-mesh for the density of states): 69 s on 16 vCPUs (AMD EPYC)."]}}